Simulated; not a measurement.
{"formula": "AgIrAsO6", "space_group": "P-31c", "property": "shifts of the vibrations at Γ with pressure", "method": {"name": "harmonic modes at Γ, from force constants by displacements in r²SCAN, in cells with 2% less and more volume, with the shape and atoms relaxed, in the same magnetic order", "program": "The DFT code, with our own scripts for the modes and their slopes", "known_error": "In our only test on a metal, Sb, the slope was nearly twice the measured one, while in 14 insulators without moments, half of 62 measured slopes, all under 10 cm⁻¹ per GPa, were met within 0.4."}, "notes": ["A Grüneisen parameter is −d ln ν/d ln V, and a slope is that times the frequency over the bulk modulus, both at zero pressure and 0 K.", "Under 50 cm⁻¹ neither a Grüneisen parameter nor a slope counts as a value, since a small error in the forces can change them much.", "In our tests, two codes' Grüneisen parameters differed by up to 0.15 for lines above 170 cm⁻¹, and mostly by up to 0.4 for those from 90 to 150, and none under 90 was compared. For a line near 90 cm⁻¹ that pressure softens fast, they were −5.9 and −4.4.", "In our tests on 20 non-magnetic metals in r²SCAN, 1.5 times the k-points along each axis changed the highest line's Grüneisen parameter by 3% or less in 18, and by 10 and 14% in the other two.", "The magnetic order lowers the symmetry, and so splits some lines. Their means are given.", "The k-points can move a metal's low modes far: in our tests a denser mesh raised one by half in one metal, and made a large imaginary one real in another.", "The values leave out spin–orbit coupling.", "The remaining notes are on the crystal's structure and ground state.", "Without a U, r²SCAN can turn an insulating oxide or halide with moments into a metal.", "The magnetic orders were compared without spin–orbit coupling, which is strong on Ir, and can change which is lowest.", "r²SCAN can give a metal moments that are too large, or that the real one lacks, and can choose the wrong order."], "caution": "Some of these results are doubtful; see the notes after them.", "structure": {"cell": {"a": 5.037, "c": 9.64}, "sites": [["Ag", "2b", 0, 0, 0], ["Ir", "2c", "1/3", "2/3", 0.25], ["As", "2d", "2/3", "1/3", 0.25], ["O", "12i", 0.0126, 0.3812, 0.6422]], "relaxed_in": "r²SCAN", "starting_structure": "a calculated one from the Alexandria database"}, "values": {"highest_mode_slope_cm-1_per_GPa": 1.0, "highest_mode_gruneisen_parameter": 0.11, "least_gruneisen_parameter_of_modes_from_50_cm-1": -0.24, "modes": [{"frequency_cm-1": 33, "symmetry": "Eg", "allowed_in": "Raman", "gruneisen_parameter": null, "slope_cm-1_per_GPa": null, "kinetic_energy_and_motion": "Ir 54%, O 26%, As 20%"}, {"frequency_cm-1": 75, "symmetry": "A2g", "allowed_in": "neither Raman nor infrared", "gruneisen_parameter": 4.6, "slope_cm-1_per_GPa": 4.8, "kinetic_energy_and_motion": "Ir 68%, O 24%"}, {"frequency_cm-1": 97, "symmetry": "A2u", "allowed_in": "infrared", "gruneisen_parameter": 1.4, "slope_cm-1_per_GPa": 1.9, "kinetic_energy_and_motion": "Ag 69%, O 21%"}, {"frequency_cm-1": 97, "symmetry": "A1u", "allowed_in": "neither Raman nor infrared", "gruneisen_parameter": 1.9, "slope_cm-1_per_GPa": 2.6, "kinetic_energy_and_motion": "Ag 98%"}, {"frequency_cm-1": 108, "symmetry": "Eu", "allowed_in": "infrared", "gruneisen_parameter": 3.2, "slope_cm-1_per_GPa": 4.8, "kinetic_energy_and_motion": "Ag 96%"}, {"frequency_cm-1": 131, "symmetry": "Eu", "allowed_in": "infrared", "gruneisen_parameter": 3.9, "slope_cm-1_per_GPa": 7.0, "kinetic_energy_and_motion": "Ag 77%"}, {"frequency_cm-1": 139, "symmetry": "A2u", "allowed_in": "infrared", "gruneisen_parameter": 1.3, "slope_cm-1_per_GPa": 2.5, "kinetic_energy_and_motion": "As 50%, Ir 43%"}, {"frequency_cm-1": 146, "symmetry": "A2g", "allowed_in": "neither Raman nor infrared", "gruneisen_parameter": 1.4, "slope_cm-1_per_GPa": 2.8, "kinetic_energy_and_motion": "As 67%, Ir 20%"}, {"frequency_cm-1": 226, "symmetry": "Eu", "allowed_in": "infrared", "gruneisen_parameter": 0.08, "slope_cm-1_per_GPa": 0.2, "kinetic_energy_and_motion": "O 94%"}, {"frequency_cm-1": 239, "symmetry": "Eg", "allowed_in": "Raman", "gruneisen_parameter": 0.41, "slope_cm-1_per_GPa": 1.4, "kinetic_energy_and_motion": "O 95%"}, {"frequency_cm-1": 282, "symmetry": "A2g", "allowed_in": "neither Raman nor infrared", "gruneisen_parameter": 1.04, "slope_cm-1_per_GPa": 4.1, "kinetic_energy_and_motion": "O 91%"}, {"frequency_cm-1": 282, "symmetry": "A2u", "allowed_in": "infrared", "gruneisen_parameter": 1.03, "slope_cm-1_per_GPa": 4.0, "kinetic_energy_and_motion": "O 79%"}, {"frequency_cm-1": 297, "symmetry": "A1u", "allowed_in": "neither Raman nor infrared", "gruneisen_parameter": -0.24, "slope_cm-1_per_GPa": -1.0, "kinetic_energy_and_motion": "O 98%"}, {"frequency_cm-1": 313, "symmetry": "A1g", "allowed_in": "Raman", "gruneisen_parameter": 0.45, "slope_cm-1_per_GPa": 1.9, "kinetic_energy_and_motion": "O 100%"}, {"frequency_cm-1": 313, "symmetry": "Eu", "allowed_in": "infrared", "gruneisen_parameter": 0.46, "slope_cm-1_per_GPa": 2.0, "kinetic_energy_and_motion": "As 63%, O 28%"}, {"frequency_cm-1": 316, "symmetry": "Eg", "allowed_in": "Raman", "gruneisen_parameter": 0.44, "slope_cm-1_per_GPa": 1.9, "kinetic_energy_and_motion": "As 70%, Ir 19%"}, {"frequency_cm-1": 323, "symmetry": "Eu", "allowed_in": "infrared", "gruneisen_parameter": 0.02, "slope_cm-1_per_GPa": 0.1, "kinetic_energy_and_motion": "O 66%, Ir 26%"}, {"frequency_cm-1": 332, "symmetry": "Eg", "allowed_in": "Raman", "gruneisen_parameter": 0.43, "slope_cm-1_per_GPa": 2.0, "kinetic_energy_and_motion": "O 85%"}, {"frequency_cm-1": 456, "symmetry": "Eg", "allowed_in": "Raman", "gruneisen_parameter": 0.05, "slope_cm-1_per_GPa": 0.3, "kinetic_energy_and_motion": "O 100%; stretches As–O"}, {"frequency_cm-1": 460, "symmetry": "Eu", "allowed_in": "infrared", "gruneisen_parameter": -0.04, "slope_cm-1_per_GPa": -0.3, "kinetic_energy_and_motion": "O 96%; stretches Ir–O and As–O"}, {"frequency_cm-1": 484, "symmetry": "Eg", "allowed_in": "Raman", "gruneisen_parameter": 0.54, "slope_cm-1_per_GPa": 3.6, "kinetic_energy_and_motion": "O 88%; stretches As–O"}, {"frequency_cm-1": 499, "symmetry": "A2g", "allowed_in": "neither Raman nor infrared", "gruneisen_parameter": 0.49, "slope_cm-1_per_GPa": 3.4, "kinetic_energy_and_motion": "O 86%; stretches As–O"}, {"frequency_cm-1": 503, "symmetry": "Eu", "allowed_in": "infrared", "gruneisen_parameter": 0.8, "slope_cm-1_per_GPa": 5.6, "kinetic_energy_and_motion": "O 92%; stretches As–O"}, {"frequency_cm-1": 509, "symmetry": "A2u", "allowed_in": "infrared", "gruneisen_parameter": 0.68, "slope_cm-1_per_GPa": 4.8, "kinetic_energy_and_motion": "O 86%; stretches As–O"}, {"frequency_cm-1": 571, "symmetry": "Eg", "allowed_in": "Raman", "gruneisen_parameter": 0.26, "slope_cm-1_per_GPa": 2.0, "kinetic_energy_and_motion": "O 99%; stretches Ir–O"}, {"frequency_cm-1": 589, "symmetry": "Eu", "allowed_in": "infrared", "gruneisen_parameter": 0.52, "slope_cm-1_per_GPa": 4.3, "kinetic_energy_and_motion": "O 99%; stretches Ir–O"}, {"frequency_cm-1": 612, "symmetry": "A1u", "allowed_in": "neither Raman nor infrared", "gruneisen_parameter": 0.35, "slope_cm-1_per_GPa": 3.0, "kinetic_energy_and_motion": "O 100%; stretches As–O"}, {"frequency_cm-1": 613, "symmetry": "A1g", "allowed_in": "Raman", "gruneisen_parameter": 0.37, "slope_cm-1_per_GPa": 3.1, "kinetic_energy_and_motion": "O 100%; stretches As–O"}, {"frequency_cm-1": 644, "symmetry": "A2u", "allowed_in": "infrared", "gruneisen_parameter": 0.27, "slope_cm-1_per_GPa": 2.5, "kinetic_energy_and_motion": "O 88%; stretches Ir–O"}, {"frequency_cm-1": 656, "symmetry": "A2g", "allowed_in": "neither Raman nor infrared", "gruneisen_parameter": 0.14, "slope_cm-1_per_GPa": 1.3, "kinetic_energy_and_motion": "O 86%; stretches Ir–O"}, {"frequency_cm-1": 663, "symmetry": "Eg", "allowed_in": "Raman", "gruneisen_parameter": 0.26, "slope_cm-1_per_GPa": 2.4, "kinetic_energy_and_motion": "O 97%; stretches Ir–O and As–O"}, {"frequency_cm-1": 685, "symmetry": "Eu", "allowed_in": "infrared", "gruneisen_parameter": 0.46, "slope_cm-1_per_GPa": 4.4, "kinetic_energy_and_motion": "O 97%"}, {"frequency_cm-1": 687, "symmetry": "A1u", "allowed_in": "neither Raman nor infrared", "gruneisen_parameter": 0.15, "slope_cm-1_per_GPa": 1.4, "kinetic_energy_and_motion": "O 100%; stretches Ir–O"}, {"frequency_cm-1": 689, "symmetry": "A1g", "allowed_in": "Raman", "gruneisen_parameter": 0.11, "slope_cm-1_per_GPa": 1.0, "kinetic_energy_and_motion": "O 100%; stretches Ir–O"}], "bulk_modulus_GPa": 72, "percent_change_of_axes_for_1_percent_of_volume": {"a": 0.07, "c": 0.87}}, "ground_state": {"method": "r²SCAN", "program": "dft", "energy_above_hull_meV_per_atom": 47, "magnetic_order": "antiferromagnetic"}, "notes_on_the_results": {"notes": ["If it's really a metal, free electrons largely hide the infrared lines.", "A separate calculation of its harmonic spectrum, by frozen waves, found no imaginary mode at its own wavevectors.", "The remaining notes are on the crystal's structure and ground state.", "In its magnetic order, a distortion strains the crystal by up to 1.1% and shifts atoms by up to 0.03 Å, which is averaged out in the structure that is given."]}, "run_times": {"this_property": ["r²SCAN relaxation in a fixed cell, 7 runs (36 atoms, 224 k-points, spin-polarised): from 96 s (5 steps) to 3.1 min (6 steps) on 16 vCPUs, summing to 16 min.", "r²SCAN finite-difference Γ-point phonons with their ground state, 3 runs (36 atoms, 224 k-points, spin-polarised): 5.8 to 9.0 h each on 16 vCPUs (Intel Xeon), summing to 22 h.", "Together these used 355 vCPU-hours."]}}